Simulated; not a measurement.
{"film": "Ti5Si3", "face": "Ti₅Si₃(0001)", "precursor": "Ti(CH3CH(CH3)O)4", "co_reactants": ["Si3H8"], "about": "A calculated cycle of thermal atomic layer deposition (ALD), in growth on one face of the film itself, so it says nothing of nucleation on another material. Its values are calculated, and use a measurement only where they say so. The precursor and the process may never have been tried, and volatility wasn't calculated. * marks an adsorbed species, (g) a gas and (s) a solid. Formulas show which atoms are joined, and no multiple bonds.", "caveat": "In rev-vdW-DF2's tests of this slab with Cl, CO and an adatom, a finer k-mesh than the energies' moved an energy of adsorption by up to 0.005 eV (0.2%), and more held layers by 0.08 eV (3.8%), where the percentages are of those energies' mean size. The moments lie in the slab's held underside, and the calculated crystal has none. They vary by a few μB a cell with the method and the k-mesh, at little cost in energy. r²SCAN+rVV10 would make the clean slab a stronger magnet, and 10 meV an atom lower than without spin, but that state isn't used.", "series": ["Thermal ALD on Ti₅Si₃(0001) with Si3H8, in which the metal's precursor changes", "Thermal ALD on Ti₅Si₃(0001) from Ti(CH3CH(CH3)O)4, in which the co-reactant changes", "Thermal ALD from Ti(CH3CH(CH3)O)4 and Si3H8, in which the film or its face changes"], "conditions": "Ti(CH3CH(CH3)O)4 at 10 Pa for 2 s, then Si3H8 at 100 Pa for 10 s, each followed by 5 s in vacuum.", "method": {"slab": "The slab was cut from the crystal at rev-vdW-DF2's lattice (a = 7.444, c = 5.105 Å), and is 7.7 Å thick, with its lowest 53% of atoms held and Si and Ti outermost. In rev-vdW-DF2 it had the lowest surface energy of 13 endings of 3 low-index faces that aren't polar, each in its smallest cell, at chemical potentials midway between those of the film's equilibria with its two neighbouring solids. It's a magnet in rev-vdW-DF2, with up to 0.3 μB on an atom, and the learned potentials that proposed its structures take no spin.", "dft": "Plane-wave PAW DFT in our DFT code. Each adsorbed fragment and each step was calculated alone on a slab about 11 to 14 Å wide. Learned potentials proposed poses and paths, and rev-vdW-DF2 gave the structures and the adsorbates' harmonic vibrations. r²SCAN+rVV10, optB88-vdW and RPBE are single points on those. optB88-vdW is close kin to rev-vdW-DF2, so their agreement shows little. RPBE has no dispersion, and can leave a molecule unbound on those structures, which acts as a false barrier to its landing, so its kinetics means little for bulky precursors. r²SCAN+rVV10 would make this slab a magnet, so for states with a moment it ran without spin, and rev-vdW-DF2's change with spin was added. ", "network": "The steps were listed by rule: the loss of each ligand, the scissions of small fragments, chosen transfers of H and of ligands, and the ways to volatile products. A step outside that list may be faster. A metal complex or silane that any of our cycles doses is taken only in the pose in which it lands, even where a step makes it on the face. Some have a form that is lower by 0.2 to about 2 eV, so such a step can be far too slow. A larger ligand breaks down only by the one or two routes that a rough search with the learned potential PET-MAD found easiest, and takes H in one order. That choice matters: for one Ru precursor, adding other cycles' carbon fragments cut the growth 7 to 600 times, and the precursor's own deposition thousands of times.", "rates": "Harmonic transition-state theory, on the adsorbates' own modes less a saddle's lowest, with those under 50 cm⁻¹ raised to that, and ideal gases with their full entropy. There's no tunnelling, and equivalent paths count once. Diffusion and a molecule's landing in its adsorbed state are assumed to have no barrier. An atom joins or leaves a solid, with no barrier, as a bare adatom. On a flat face a lone one usually lies well above the solid, so the last ligand may leave more easily at a real step or island. A metal atom can also do so with one of the face's O, as at a kink, and in a further run with one halogen. Either can give etching, which may or may not be real. Where DFT's layers of a compound film's own elements, or of Al or Zn, gather into islands, atoms also pass straight between those and the solids, which can speed etching as well as growth, though a step's values are a lone adatom's. Other atoms first have to leave theirs.", "simulation": "Our own mean-field rate equations, with 15 sites a nm² and nothing fitted to measurements, ran from the clean face for up to 100 cycles. Residues can go on building up for thousands, so even a growth that isn't marked as still changing may later fall, or stop. By-products never return, one with a metal, Si or B but no C or H leaves no faster than its vapour pressure in that functional allows (where it isn't also a reactant, and the calculated solids and 100 Pa of O2 can make it up; RPBE's is often many powers of ten above the others', and can give false etching), and the face keeps its structure. In a cycle, residues stay on top and block the face, and a solid that their chemical potentials favour is only noted. The precursor was also run by itself, on the steps that all its cycles on this face share, and once more with its metal's carbides, nitrides, oxides and phosphides free to grow and one atomic layer of the film within reach. Any carbon of its own can also become graphite, with no barrier, in a third such run, and in no other. In those three its own O, and its N except on a nitride, are crowded as its other fragments are. No other solid has a surface of its own, so the model can miss the growth of an oxide that ends a real window. The cycles ended sooner only where they repeated exactly, or were very slow to integrate. Any others are marked as still changing if their deposit varied by over 5% plus 0.005 atoms a nm² in the last 30, unless they swing. A swing's mean can depend on the time steps. The metal and each calculated compound of the film's two elements can grow, with no barrier to nucleation or to mixing, though a bare metal atom reaches a compound only through its pure solid, and one atomic layer of the earlier film can react in each cycle, or in the whole of a reactant's run by itself. Many windows rest on that depth. Si or B that nothing takes up stays adsorbed, so its dose limits itself by assumption. Bare foreign adatoms that are under 1e-20 a site name no solid, unless the face also holds islands of them, or bare carbon chains.", "crowding": "A fragment's binding weakens as in DFT's layers of it, or of one with the same two or more atoms other than H, and steeply beyond the densest, which a small cell can make too sharp for a large ligand. Any other, and NH3, is raised by the layer's spreading pressure times its van der Waals footprint, and if it's volatile by at most its binding. Any attraction in DFT's layers is left out, unless single atoms gather into islands. A gas with a calculated vapour pressure counts as volatile above 1e-4 Pa, a sharp switch that can itself start or stop the growth. Only this cycle's own layers lend their curves, so another cycle on this face may crowd the same fragment differently. A molecule that may lie on top of the layer takes almost no room, so one that evaporates slowly can pile up past a layer. A metal complex's saddle is raised as its reactants are, and any other by the mean of its two sides. There are no hydrogen bonds between unlike species, so NH3 and H2O are hindered too much. In 5678 of our rev-vdW-DF2 calculations of a fragment or a saddle in a layer of another, made after this rule was chosen, the mean rise was 0.52 eV, and 0.80 eV by this rule, whose mean error was 0.50 eV (77% of the rises' mean size). 40% of those layers were of O, CO, Cl or F, and 75% on pure metals. A full layer can jam, since a step's products need their whole size in it, which can give a false lack of growth. Growth can be very sensitive to those sizes: making one residue 7% smaller cut one cycle's a hundredfold, and giving fragments that differ only in H their own sizes, in place of one, moved some onsets by over 200 K, in several functionals alike. The model also assumes that H crowds only H, that bare metal atoms crowd only each other, that a co-reactant's own O, N, halogen, Si, B, Al or Zn species crowd only each other (but for O beside a halide or oxide precursor), and that all the rest crowd each other. In DFT's layers those groups do crowd each other. The assumption stands in for a real layer's defects and for reactions on top of it, so the groups' amounts can add up to more than a real face holds. One further run has a single group. Where a layer was calculated in two cells, and its lone fragment binds more strongly in the wider one than in the narrower, that gain is left out, as is any smaller repulsion."}, "checks_against_measurements": ["This model missed our pass mark against published processes (70% of each outcome right, and temperatures within 50 K, better than guessing their median and 75% in order). So did an earlier version, whose cases guided its changes. It ran at its own doses, on flat faces, and is fitted to no case, but wasn't built blind to any. Growth counted, self-limited or not, at any temperature that the paper tried, unless one foreign solid stayed favoured. The figures are rev-vdW-DF2's. Its new cases are too few for a pass. Of 6 processes that grew the metal, it grew it in 3, but all of those are just old cases with one more dose. In 6 that grew an oxide or a nitride, it grew no metal, but nothing else either. For 7 precursors, its temperatures of decomposition were a mean 219 K from the published ones (42% of the absolute temperature; +162 K with its sign), or 120 K (23%; +40 K) if their carbon can become graphite, against 85 K for guessing their median. Many of the published ones are only upper bounds, and one is disputed. On the old cases, which are no test of the changes, it grew the metal in 19 of the 24 that did (RPBE in 4, and rev-vdW-DF2 in 2 if every adsorbate crowds every other), and wrongly in 3 of the 11 that didn't. It was off by 78 K (16%; +58 K) in 18 lowest reported temperatures of growth, against 47 K for guessing, and by 267 K (50%; +255 K) in 8 of decomposition, or 126 K (24%; +37 K) with graphite, against 86 K. Temperatures outside 50 to 650 °C count as those ends, and without graphite 9 of the 15 precursors didn't decompose below 650 °C. Most of the processes that grew the metal burn the ligands of Ru, Rh or Ir, and none confirms the model's growth from a chloride, or of a silicide or an aluminide.", "The model also missed our pass mark on published processes for Co, Cu, Ni, Pt, W and four nitrides, with no silicide or aluminide among them. They were listed beforehand, but the model was then changed after runs on closely related cycles, and a few weren't calculated. In rev-vdW-DF2 it grew the metal in 13 of 15 that did (7 if every adsorbate crowds every other, and 4 in RPBE), though two of those were only a Cu precursor's own decomposition. The count stayed at 13 until more of nitrogen's steps were added, which made it 14, but that came after these results had been seen, so the gain is no test. It grew the metal in just 2 of 12 more that had been set aside as poorer tests. It grew a conducting nitride in 2 of 10 that did, and only from 450 °C. Of 28 that gave an oxide, another nitride or nothing, it wrongly grew the conductor in 11 (4 with that crowding), and nothing in 14. With O₂ or O₃ as the only co-reactant, all 12 processes of Co, Cu, Ni and W really gave oxides, but it gave the metal in 7. It was off by a mean 122 K (23% of the absolute temperature; +89 K with its sign) in 11 lowest reported temperatures of growth, most of all on the nitrides, against 79 K for guessing their median. In 11 temperatures of decomposition, many only bounds and none on Cu or Ni, it was off by 264 K (51%; +264 K), or 135 K (26%; +84 K) with graphite, against 66 K. Those figures count as 650 °C the 2 that didn't grow below that, and the 7 that didn't decompose (1 with graphite).", "Against the tabulated enthalpies of 26 whole reactions of 12 precursors (halides, carbonyls and RuO₄), for each molecule of precursor, the mean absolute error was 1.57 eV (47% of the mean size) in rev-vdW-DF2, 1.59 (47%) in r²SCAN+rVV10, 1.94 (57%) in optB88-vdW and 1.76 (52%) in RPBE. Every one was too far uphill in every method, so the methods' spread doesn't show this error. VASP repeated three of them in all but RPBE, and was a further 0.05 to 0.36 eV uphill (2% to 13% of the error). In rev-vdW-DF2, 93 differences between them of over 0.3 eV (5.1 on average) were 15% off, and 95% had the right sign. So rev-vdW-DF2 missed our pass mark (0.5 eV and 15%). For 3 that burn two precursors' ligands, the mean absolute error was 5.53 eV (8.9% of the mean size) in rev-vdW-DF2, 4.46 (7.1%) in r²SCAN+rVV10, 5.67 (9.1%) in optB88-vdW and 4.88 (7.8%) in RPBE. So rev-vdW-DF2 missed our pass mark (the same).", "Against 15 barriers of small molecules on Ru, Rh, Ir and NiAl, derived from measurements (three are those of functionals that match molecular beams, one of them RPBE), the mean absolute error was 0.41 eV (46% of the mean size) in rev-vdW-DF2, 0.50 (55%) in r²SCAN+rVV10, 0.35 (39%) in optB88-vdW and 0.16 (18%) in RPBE. On average rev-vdW-DF2 put the 7 from the gas 0.56 eV (77%) too low, the 5 splittings on the surface 0.29 eV (31%) too low and the 3 recombinations 0.28 eV (22%) too high. In rev-vdW-DF2, 29 differences between them of over 0.2 eV (0.87 on average) were 58% off, and 86% had the right sign. So rev-vdW-DF2 missed our pass mark (0.2 eV and 25%, with differences under 50% off and 85% right in sign). RPBE met it. Trends between faces are barely tested. No measured case had a halogen, a precursor or a large ligand, or was on Mo or a silicide.", "Against 9 binding energies of H, O and small molecules on Ru, Rh and Ir, derived from measurements, the mean absolute error was 0.33 eV (29% of the mean size) in rev-vdW-DF2, 0.49 (43%) in r²SCAN+rVV10, 0.33 (29%) in optB88-vdW and 0.29 (25%) in RPBE. In rev-vdW-DF2, all of them were too strong. RPBE's error is mostly that of NH₃ and two alkanes, which it binds too weakly or not at all. In rev-vdW-DF2, 7 differences between them of over 0.2 eV (0.61 on average) were 25% off, and 100% had the right sign. So rev-vdW-DF2 missed our pass mark (0.2 eV and 25%, with differences under 50% off and 85% right in sign). Trends between faces are barely tested. No measured case had a halogen, a precursor or a large ligand, or was on Mo or a compound."], "this_network": {"fragments": 70, "steps": {"with a saddle": 98, "with no saddle on their lowest proposed path": 7, "with an estimated top": 1, "left out for want of a value": 1}, "layers": 15, "left_out": ["SiH3SiH2SiH2* → SiH2SiH2* + SiH3*"]}, "how_steps_are_given": "Each functional's list is the reaction energy and the barrier (electronic, in eV), and log10 of the rate constant per second at 200, 300 and 400 °C. All are for the bare face, and count from reactants that lie apart, so crowding changes them. A rate is the constant times each reactant's coverage, and a landing's is for one site at its dose's pressure. The bonds and the prefactor are rev-vdW-DF2's, and the prefactor goes with the electronic barrier at 300 °C. The lists of fastest steps rank only scissions, chosen transfers and desorption, and not additions or most other reverse steps, which may be faster.", "cycle": {"simulation": "rev-vdW-DF2's at 400 °C", "outcome": "no growth of Ti5Si3, with solid SiO2 favoured", "route": "A closed route for one unit of film, which doesn't run at any useful rate. It's pieced together from the commonest steps in any of that simulation's cycles, with a preference for taking up a co-reactant and for ordinary by-products.", "net": {"reaction": "5 Ti(CH3CH(CH3)O)4(g) + 3/2 Si3H8(g) → Ti5Si3(s) + 20 CH3C(CH3)O(g) + 13 H2(g) + 3/2 SiH4(g)", "electronic energy, and free energy at 200, 300 and 400 °C with each gas at 1 bar, in eV": {"rev-vdW-DF2": [29.08, 5.4, 1.22, -2.94], "r²SCAN+rVV10": [31.78, 8.09, 3.92, -0.24], "optB88-vdW": [30.65, 6.96, 2.79, -1.38], "RPBE": [23.44, -0.24, -4.42, -8.58]}, "agreement": "The functionals disagree on the sign at 300 °C, where they differ by up to 8.34 eV, or 270% of its mean size.", "by_other_methods": {"about": "Enthalpy at 298 K, partly from measurement. The gases and the solid's free atoms are in each method, in Gaussians, with rev-vdW-DF2's vibrations. The atoms condense by their elements' measured enthalpies of sublimation (CRC Handbook, 2000), and a compound forms from its elements in rev-vdW-DF2. It has no spin–orbit coupling, whose lowering of a heavy atom would put deposition further downhill. No rate or simulation uses it. Against the tabulated enthalpies of 12 reductions of gaseous halides and oxides by H₂, the mean absolute error was 0.46 eV (20% of the mean size) in ωB97M-V, 0.55 (23%) in ωB97M(2) and 0.35 (15%) in CCSD(T). So ωB97M-V missed our pass mark (0.5 eV and 15%). On the 26 reactions by which the slabs' methods were checked, the mean absolute error was 0.72 eV (21% of the mean size) in ωB97M-V, 0.85 (25%) in ωB97M(2) and 0.32 (9.4%) in CCSD(T). On the 3 that burn ligands, the mean absolute error was 1.68 eV (2.7% of the mean size) in ωB97M-V, 1.68 (2.7%) in ωB97M(2) and 0.32 (2.1%) in CCSD(T) (on the 1 that gave a value). No scored case had Rh or Ir.", "enthalpy_at_25_°C_eV": {"ωB97M-V": 22.89, "ωB97M(2)": 24.92}}}, "doses": [{"dose": "Ti(CH3CH(CH3)O)4", "sum": "5 Ti(CH3CH(CH3)O)4(g) + 3 Si* → Ti5Si3(s) + 20 CH3C(CH3)O(g) + 20 H*", "steps": [{"step": "Ti(CH3CH(CH3)O)4(g) → Ti(CH3CH(CH3)O)4*", "times": "5", "rev-vdW-DF2": [-3.74, 0.0, 3.7, 3.6, 3.6], "r²SCAN+rVV10": [-4.08, 0.0, 3.7, 3.6, 3.6], "optB88-vdW": [-3.95, 0.0, 3.7, 3.6, 3.6], "RPBE": [-0.95, 0.0, 3.3, 1.8, 0.7]}, {"step": "Ti(CH3CH(CH3)O)4* → Ti(CH3CH(CH3)O)3(CH3C(CH3)O)* + H*", "times": "5", "rev-vdW-DF2": [-0.53, 0.57, 8.6, 9.4, 9.9], "r²SCAN+rVV10": [-0.54, 0.69, 7.4, 8.3, 9.0], "optB88-vdW": [-0.51, 0.63, 8.0, 8.9, 9.5], "RPBE": [0.04, 1.09, 3.1, 4.8, 6.0], "bonds_at_the_saddle": "C–H 1.55 Å", "log10_prefactor": 14.4}, {"step": "Ti(CH3CH(CH3)O)3(CH3C(CH3)O)* → Ti(CH3CH(CH3)O)3* + CH3C(CH3)O*", "times": "5", "rev-vdW-DF2": [-1.63, 0.25, 11.4, 11.8, 12.1], "r²SCAN+rVV10": [-1.64, 0.32, 10.7, 11.2, 11.6], "optB88-vdW": [-1.49, 0.3, 10.9, 11.4, 11.8], "RPBE": [-1.7, 0.09, 13.0, 13.1, 13.1], "bonds_at_the_saddle": "Ti–O 2.27 Å", "log10_prefactor": 14.1}, {"step": "Ti(CH3CH(CH3)O)3* → Ti(CH3CH(CH3)O)2* + CH3CH(CH3)O*", "times": "5", "rev-vdW-DF2": [-0.69, 0.58, 7.4, 8.4, 9.1], "r²SCAN+rVV10": [-0.7, 0.66, 6.6, 7.7, 8.5], "optB88-vdW": [-0.58, 0.62, 6.9, 8.0, 8.8], "RPBE": [-0.55, 0.53, 7.9, 8.9, 9.5], "bonds_at_the_saddle": "Ti–O 3.73 Å", "log10_prefactor": 13.5}, {"step": "Ti(CH3CH(CH3)O)2* → Ti(CH3CH(CH3)O)(CH3C(CH3)O)* + H*", "times": "5", "rev-vdW-DF2": [-1.14, 0.33, 10.8, 11.1, 11.4], "r²SCAN+rVV10": [-1.26, 0.35, 10.5, 10.9, 11.2], "optB88-vdW": [-1.04, 0.39, 10.1, 10.5, 10.9], "RPBE": [-0.55, 0.63, 7.5, 8.4, 9.1], "bonds_at_the_saddle": "C–H 1.50 Å", "log10_prefactor": 14.0}, {"step": "Ti(CH3CH(CH3)O)(CH3C(CH3)O)* → Ti(CH3CH(CH3)O)* + CH3C(CH3)O*", "times": "5", "rev-vdW-DF2": [0.14, 0.5, 7.3, 8.2, 8.8], "r²SCAN+rVV10": [0.21, 0.54, 6.8, 7.8, 8.5], "optB88-vdW": [0.12, 0.52, 7.0, 8.0, 8.6], "RPBE": [-0.05, 0.52, 7.0, 8.0, 8.7], "bonds_at_the_saddle": "Ti–O 2.85 Å", "log10_prefactor": 12.6}, {"step": "Ti(CH3CH(CH3)O)* → Ti(CH3C(CH3)O)* + H*", "times": "10", "rev-vdW-DF2": [-1.04, 0.34, 10.6, 11.0, 11.3], "r²SCAN+rVV10": [-1.07, 0.41, 9.9, 10.4, 10.7], "optB88-vdW": [-0.94, 0.4, 10.0, 10.5, 10.8], "RPBE": [-0.48, 0.6, 7.8, 8.7, 9.3], "bonds_at_the_saddle": "C–H 1.50 Å", "log10_prefactor": 14.0}, {"step": "Ti(CH3C(CH3)O)* → Ti* + CH3C(CH3)O*", "times": "10", "rev-vdW-DF2": [0.06, 0.53, 6.7, 7.7, 8.4], "r²SCAN+rVV10": [0.1, 0.59, 6.0, 7.1, 7.9], "optB88-vdW": [0.02, 0.56, 6.3, 7.4, 8.1], "RPBE": [-0.08, 0.63, 5.6, 6.8, 7.6], "bonds_at_the_saddle": "Ti–O 3.75 Å", "log10_prefactor": 12.3}, {"step": "Ti* + CH3CH(CH3)O* → Ti(CH3CH(CH3)O)*", "times": "5", "rev-vdW-DF2": [0.49, 1.18, 0.1, 2.2, 3.7], "r²SCAN+rVV10": [0.48, 1.2, -0.2, 2.0, 3.5], "optB88-vdW": [0.47, 1.16, 0.2, 2.4, 3.9], "RPBE": [0.13, 0.94, 2.6, 4.3, 5.5], "bonds_at_the_saddle": "Ti–O 3.36 Å", "log10_prefactor": 12.6}, {"step": "CH3C(CH3)O* → CH3C(CH3)O(g)", "times": "20", "rev-vdW-DF2": [2.72, 2.72, -10.3, -5.3, -1.9], "r²SCAN+rVV10": [2.88, 2.88, -12.0, -6.7, -3.1], "optB88-vdW": [2.76, 2.76, -10.6, -5.6, -2.1], "RPBE": [1.5, 1.5, 2.8, 5.4, 7.3], "log10_prefactor": 18.6}, {"step": "Ti* → Ti(s)", "times": "5", "reaction_energy_eV": {"rev-vdW-DF2": 0.0, "r²SCAN+rVV10": -0.03, "optB88-vdW": -0.03, "RPBE": 0.03}}, {"step": "Ti(s) + Si* → TiSi(s)", "times": "5", "reaction_energy_eV": {"rev-vdW-DF2": -1.29, "r²SCAN+rVV10": -1.45, "optB88-vdW": -1.22, "RPBE": -1.39}}, {"step": "5/2 TiSi(s) → 1/2 Ti5Si3(s) + Si*", "times": "2", "reaction_energy_eV": {"rev-vdW-DF2": 0.51, "r²SCAN+rVV10": 0.6, "optB88-vdW": 0.47, "RPBE": 0.6}}]}, {"dose": "Si3H8", "sum": "3/2 Si3H8(g) + 20 H* → 13 H2(g) + 3/2 SiH4(g) + 3 Si*", "steps": [{"step": "Si3H8(g) → Si3H8*", "times": "3/2", "rev-vdW-DF2": [-2.64, 0.0, 4.9, 4.9, 4.8], "r²SCAN+rVV10": [-2.74, 0.0, 4.9, 4.9, 4.8], "optB88-vdW": [-2.53, 0.0, 4.9, 4.9, 4.8], "RPBE": [-1.47, 0.0, 4.9, 4.9, 4.8]}, {"step": "Si3H8* → SiH3SiH2SiH2* + H*, with no saddle by assumption", "times": "3/2", "note": "Many starts of Si3H8* fell apart as they relaxed on the learned potential PET-MAD, so the simulation lets it split and rejoin with no saddle, beside any path that has one. DFT didn't test that.", "reaction_energy_eV": {"rev-vdW-DF2": -1.97, "r²SCAN+rVV10": -2.09, "optB88-vdW": -1.71, "RPBE": -1.51}}, {"step": "SiH3SiH2SiH2* → SiH3SiH2* + SiH2*", "times": "3/2", "note": "Its top isn't a converged saddle, but is held where a learned potential's was.", "rev-vdW-DF2": [-0.8, 0.78, 4.7, 6.2, 7.2], "r²SCAN+rVV10": [-0.81, 0.79, 4.7, 6.1, 7.2], "optB88-vdW": [-0.9, 0.86, 3.9, 5.5, 6.6], "RPBE": [-0.72, 0.88, 3.7, 5.3, 6.5], "log10_prefactor": 13.0}, {"step": "SiH3SiH2* → SiH2* + SiH3*", "times": "3/2", "rev-vdW-DF2": [-1.0, 0.58, 7.2, 8.2, 8.9], "r²SCAN+rVV10": [-1.01, 0.65, 6.4, 7.6, 8.4], "optB88-vdW": [-0.93, 0.6, 7.0, 8.0, 8.8], "RPBE": [-0.76, 0.66, 6.3, 7.5, 8.3], "bonds_at_the_saddle": "Si–Si 4.28 Å", "log10_prefactor": 13.3}, {"step": "SiH2* → SiH* + H*", "times": "3", "rev-vdW-DF2": [-0.86, 0.38, 9.8, 10.5, 10.9], "r²SCAN+rVV10": [-0.9, 0.35, 10.1, 10.7, 11.1], "optB88-vdW": [-0.84, 0.41, 9.5, 10.2, 10.7], "RPBE": [-0.8, 0.33, 10.3, 10.9, 11.3], "bonds_at_the_saddle": "Si–H 2.12 Å", "log10_prefactor": 13.8}, {"step": "SiH* → Si* + H*", "times": "3", "rev-vdW-DF2": [-0.9, 0.25, 10.6, 11.0, 11.3], "r²SCAN+rVV10": [-0.99, 0.23, 10.7, 11.1, 11.4], "optB88-vdW": [-0.88, 0.27, 10.3, 10.7, 11.1], "RPBE": [-0.83, 0.26, 10.5, 10.9, 11.2], "bonds_at_the_saddle": "Si–H 2.11 Å", "log10_prefactor": 13.2}, {"step": "SiH3* + H* → SiH4*, with no saddle by assumption", "times": "3/2", "note": "Many starts of SiH4* fell apart as they relaxed on the learned potential PET-MAD, so the simulation lets it split and rejoin with no saddle, beside any path that has one. DFT didn't test that.", "reaction_energy_eV": {"rev-vdW-DF2": 1.04, "r²SCAN+rVV10": 1.08, "optB88-vdW": 1.04, "RPBE": 0.99}}, {"step": "SiH4* → SiH4(g)", "times": "3/2", "rev-vdW-DF2": [2.4, 2.4, -8.9, -4.5, -1.4], "r²SCAN+rVV10": [2.57, 2.57, -10.7, -6.0, -2.7], "optB88-vdW": [2.27, 2.27, -7.5, -3.3, -0.4], "RPBE": [1.66, 1.66, -0.9, 2.1, 4.2], "log10_prefactor": 16.6}, {"step": "2 H* → H2*", "times": "13", "rev-vdW-DF2": [2.3, 2.41, -12.1, -7.6, -4.4], "r²SCAN+rVV10": [2.49, 2.59, -14.1, -9.2, -5.8], "optB88-vdW": [2.28, 2.4, -12.1, -7.5, -4.4], "RPBE": [2.16, 2.29, -10.9, -6.5, -3.5], "bonds_at_the_saddle": "H–H 0.84 Å", "log10_prefactor": 13.6}, {"step": "H2* → H2(g)", "times": "13", "rev-vdW-DF2": [0.38, 0.38, 10.9, 11.4, 11.8], "r²SCAN+rVV10": [0.42, 0.42, 10.5, 11.1, 11.5], "optB88-vdW": [0.36, 0.36, 11.2, 11.7, 12.0], "RPBE": [0.17, 0.17, 13.0, 13.1, 13.1], "log10_prefactor": 14.8}]}]}, "competing_reactions": {"fastest_steps_of_each_reactant_and_ligand": {"Ti(CH3CH(CH3)O)4*": [{"step": "Ti(CH3CH(CH3)O)4* → Ti(CH3CH(CH3)O)3* + CH3CH(CH3)O*", "rev-vdW-DF2": [-1.67, 0.38, 9.2, 9.9, 10.3], "r²SCAN+rVV10": [-1.68, 0.45, 8.5, 9.3, 9.8], "optB88-vdW": [-1.54, 0.37, 9.3, 9.9, 10.4], "RPBE": [-1.23, 0.66, 6.2, 7.4, 8.2], "bonds_at_the_saddle": "Ti–O 2.50 Å", "log10_prefactor": 13.2}, {"step": "Ti(CH3CH(CH3)O)4* → Ti(CH3CH(CH3)O)3(CH3C(CH3)O)* + H*", "values": "as above"}, {"step": "Ti(CH3CH(CH3)O)4* → Ti(CH3CH(CH2)O)(CH3CH(CH3)O)3* + H*", "rev-vdW-DF2": [-1.28, 0.82, 5.7, 6.9, 7.7], "r²SCAN+rVV10": [-1.31, 0.89, 4.8, 6.2, 7.1], "optB88-vdW": [-1.2, 0.88, 4.9, 6.2, 7.2], "RPBE": [-0.53, 1.31, 0.4, 2.5, 4.0], "bonds_at_the_saddle": "C–H 1.41 Å", "log10_prefactor": 14.0}, {"step": "Ti(CH3CH(CH3)O)4* → Ti(CH3CH(CH3)O)4(g)", "rev-vdW-DF2": [3.74, 3.74, -16.3, -9.5, -4.8], "r²SCAN+rVV10": [4.08, 4.08, -20.0, -12.6, -7.4], "optB88-vdW": [3.95, 3.95, -18.6, -11.4, -6.4], "RPBE": [0.95, 0.95, 13.0, 13.1, 13.1], "log10_prefactor": 23.3}], "Si3H8*": [{"step": "Si3H8* → SiH3SiH2SiH2* + H*, with no saddle by assumption", "values": "as above"}, {"step": "Si3H8* → SiH3SiH2* + SiH3*", "note": "Its lowest proposed path had no saddle. Any further barrier is the height of a pose on that path over the lowest one.", "rev-vdW-DF2": [-2.12, 0.0, 12.5, 12.3, 12.2], "r²SCAN+rVV10": [-2.24, 0.0, 12.0, 11.9, 11.9], "optB88-vdW": [-2.01, 0.0, 11.7, 11.7, 11.7], "RPBE": [-1.74, 0.19, 9.6, 9.9, 10.2], "log10_prefactor": 12.3}, {"step": "Si3H8* → SiH3SiHSiH3* + H*", "rev-vdW-DF2": [-1.69, 0.27, 10.4, 10.9, 11.2], "r²SCAN+rVV10": [-1.8, 0.31, 10.0, 10.5, 10.9], "optB88-vdW": [-1.61, 0.26, 10.5, 11.0, 11.3], "RPBE": [-1.41, 0.29, 10.2, 10.7, 11.1], "bonds_at_the_saddle": "Si–H 2.44 Å", "log10_prefactor": 13.3}, {"step": "Si3H8* → Si3H8(g)", "rev-vdW-DF2": [2.64, 2.64, -9.7, -4.9, -1.5], "r²SCAN+rVV10": [2.74, 2.74, -10.8, -5.8, -2.3], "optB88-vdW": [2.53, 2.53, -8.5, -3.9, -0.7], "RPBE": [1.47, 1.47, 2.8, 5.4, 7.3], "log10_prefactor": 18.3}], "CH3CH(CH3)O*": [{"step": "CH3CH(CH3)O* → CH3CHCH3* + O*", "rev-vdW-DF2": [-2.36, 0.7, 7.4, 8.6, 9.4], "r²SCAN+rVV10": [-2.42, 0.84, 6.0, 7.4, 8.4], "optB88-vdW": [-2.32, 0.67, 7.8, 8.9, 9.7], "RPBE": [-1.71, 0.61, 8.3, 9.4, 10.1], "bonds_at_the_saddle": "C–O 2.06 Å", "log10_prefactor": 14.7}, {"step": "CH3CH(CH3)O* → CH3CH(CH2)O* + H*", "note": "In DFT further bonds parted beyond its top.", "rev-vdW-DF2": [-0.63, 1.0, 3.1, 4.7, 5.8], "r²SCAN+rVV10": [-0.67, 1.06, 2.5, 4.2, 5.4], "optB88-vdW": [-0.56, 1.05, 2.6, 4.3, 5.5], "RPBE": [-0.36, 1.14, 1.7, 3.5, 4.8], "bonds_at_the_saddle": "C–H 1.68 Å", "log10_prefactor": 13.5}, {"step": "CH3CH(CH3)O* → CH3C(CH3)O* + H*", "rev-vdW-DF2": [-0.48, 1.05, 2.9, 4.5, 5.7], "r²SCAN+rVV10": [-0.49, 1.13, 1.9, 3.8, 5.1], "optB88-vdW": [-0.45, 1.12, 2.1, 3.9, 5.2], "RPBE": [-0.42, 1.12, 2.1, 3.9, 5.2], "bonds_at_the_saddle": "C–H 1.74 Å", "log10_prefactor": 13.7}]}, "the_precursor_alone": {"about": "One dose and purge of the precursor on the clean face at 400 °C, in rev-vdW-DF2's simulation.", "gases_given_off_less_taken_up_per_nm2": {"CH3CHCH2(g)": 4.2, "H2(g)": 4.0, "CH3C(CH3)O(g)": 3.3, "Ti(CH3CH(CH3)O)4(g)": -2.0, "CH3CH2CH3(g)": 0.059}, "left_on_each_nm2": {"O*": 4.7, "H*": 2.1, "Ti*": 1.9, "CHCC*": 0.47}, "one_of_its_routes": "Ti(CH3CH(CH3)O)4(g) → Ti* + 2 CH3C(CH3)O(g) + 2 CH3CHCH2(g) + 2 H2(g) + 2 O*", "steps": [{"step": "Ti(CH3CH(CH3)O)4(g) → Ti(CH3CH(CH3)O)4*", "values": "as above"}, {"step": "Ti(CH3CH(CH3)O)4* → Ti(CH3CH(CH3)O)3* + CH3CH(CH3)O*", "values": "as above"}, {"step": "Ti(CH3CH(CH3)O)3* → Ti(CH3CH(CH3)O)2* + CH3CH(CH3)O*", "values": "as above"}, {"step": "Ti(CH3CH(CH3)O)2* → Ti(CH3CH(CH3)O)(CH3C(CH3)O)* + H*", "values": "as above"}, {"step": "Ti(CH3CH(CH3)O)(CH3C(CH3)O)* → Ti(CH3CH(CH3)O)* + CH3C(CH3)O*", "values": "as above"}, {"step": "Ti(CH3CH(CH3)O)* → Ti(CH3C(CH3)O)* + H*", "values": "as above"}, {"step": "Ti(CH3C(CH3)O)* → Ti* + CH3C(CH3)O*", "values": "as above"}, {"step": "CH3CH(CH3)O* → CH3CHCH3* + O*", "times": "2", "values": "as above"}, {"step": "CH3C(CH3)O* → CH3C(CH3)O(g)", "times": "2", "values": "as above"}, {"step": "CH3CHCH3* → CH3CHCH2* + H*", "times": "2", "rev-vdW-DF2": [-0.8, 0.82, 5.5, 6.8, 7.7], "r²SCAN+rVV10": [-0.83, 0.87, 5.0, 6.4, 7.3], "optB88-vdW": [-0.83, 0.86, 5.1, 6.4, 7.4], "RPBE": [-0.82, 0.89, 4.7, 6.1, 7.1], "bonds_at_the_saddle": "C–H 1.73 Å", "log10_prefactor": 14.0}, {"step": "CH3CHCH2* → CH3CHCH2(g)", "times": "2", "rev-vdW-DF2": [1.87, 1.87, -2.1, 1.3, 3.7], "r²SCAN+rVV10": [2.01, 2.01, -3.6, 0.1, 2.6], "optB88-vdW": [1.81, 1.81, -1.5, 1.8, 4.1], "RPBE": [0.86, 0.86, 8.6, 10.1, 11.2], "log10_prefactor": 17.7}, {"step": "2 H* → H2*", "times": "2", "values": "as above"}, {"step": "H2* → H2(g)", "times": "2", "values": "as above"}]}, "by_thermodynamics": {"about": "Each reactant's most favourable overall reaction by itself or with the film, whatever its rate, among the calculated solids and this network's gases, by rev-vdW-DF2's free energy at 300 °C.", "Ti(CH3CH(CH3)O)4": {"reaction": "116/5 Ti5Si3(s) + Ti(CH3CH(CH3)O)4(g) → 87/5 Ti5Si4(s) + 14 TiH2(s) + 12 TiC(s) + 4 TiO(s)", "electronic energy, and free energy at 200, 300 and 400 °C with each gas at 1 bar, in eV": {"rev-vdW-DF2": [-30.49, -29.0, -28.2, -27.38], "r²SCAN+rVV10": [-31.52, -30.03, -29.23, -28.42], "optB88-vdW": [-32.21, -30.71, -29.92, -29.1], "RPBE": [-17.06, -15.57, -14.77, -13.95]}, "agreement": "The functionals agree on the sign at 300 °C, where they differ by up to 15.15 eV, or 59% of its mean size."}, "Si3H8": {"reaction": "31/5 Ti5Si3(s) + Si3H8(g) → 27/5 Ti5Si4(s) + 4 TiH2(s)", "electronic energy, and free energy at 200, 300 and 400 °C with each gas at 1 bar, in eV": {"rev-vdW-DF2": [-7.47, -5.71, -5.37, -5.02], "r²SCAN+rVV10": [-7.62, -5.86, -5.52, -5.17], "optB88-vdW": [-7.31, -5.55, -5.21, -4.86], "RPBE": [-4.92, -3.16, -2.82, -2.47]}, "agreement": "The functionals agree on the sign at 300 °C, where they differ by up to 2.70 eV, or 57% of its mean size."}}, "decomposition_in_the_gas": {"method": "Single points in Gaussian bases in our DFT code, on PBE0-D3(BJ) structures, for the single steps that a search with the learned potential OrbMol-v2 found likeliest. Saddles have transition-state theory's rates, and bonds that break without one a ceiling, from rejoining at every collision. The rates are for 10 Pa of the vapour in 100 Pa of N2, and are forward ones alone, so less is lost where the products rejoin. Surfaces, chains and routes of several steps aren't counted, and can be far faster. Against 5 measured rates of silanes' and aluminium alkyls' eliminations at high pressure, the rates were off by a mean factor of 18.1 in ωB97M-V, 19.8 in PBE0-D3(BJ) and 86.0 in r²SCAN-D4. As free-energy barriers, in ωB97M-V, 8 differences between them of over 0.2 eV (0.68 on average) were 29% off, and 100% had the right sign. So ωB97M-V missed our pass mark (tenfold, with differences under 50% off and 85% right in sign). No transition metal's rate was checked, nor the slowing at low pressure. These rates aren't in the simulation.", "Ti(CH3CH(CH3)O)4": {"fastest_at_400_°C": "Ti(CH3CH(CH3)O)4 → TiH(CH3CH(CH3)O)3 + CH3C(CH3)O", "log10 of the calculated channels' forward rate per second at 200, 300 and 400 °C": {"ωB97M-V": [-7.2, -3.5, -0.9], "PBE0-D3(BJ)": [-8.4, -4.5, -1.8], "r²SCAN-D4": [-7.6, -3.8, -1.2], "ωB97M(2)": [-7.8, -4.0, -1.3]}}, "Si3H8": {"fastest_at_400_°C": "Si3H8 → SiH3SiH + SiH4", "log10 of a ceiling on the calculated channels' forward rate per second at 200, 300 and 400 °C": {"ωB97M-V": [-6.4, -2.3, 0.6], "PBE0-D3(BJ)": [-8.8, -4.2, -1.2], "r²SCAN-D4": [-8.9, -4.2, -1.1], "ωB97M(2)": [-6.9, -2.7, 0.2], "CCSD(T)": [-7.0, -2.7, 0.2]}}}}, "simulated_growth": {"about": "Simulated every 25 °C. Growth is the metal's atoms a nm² in the last cycle, and counts from 0.15. It's unlimited, as in chemical vapour deposition, if it's over 30 or if a dose of the precursor by itself still deposits over a quarter as much after 200 to 1,900 s of it, on the shared steps, which lack any traps or routes that this cycle's add. That deposit may then still be changing, by tenfold or more. What one reactant deposits otherwise is named at about that share, and etching is a net loss of the metal. Such rates assume an endless supply of gas. Self-limited growth needn't be saturated, since the cycle may clear the residues that stop a reactant by itself. A window is where growth is self-limited, the metal's share of the deposit is within 9 at.% of the film's, the precursor doesn't go on depositing with its residues, and no foreign solid is named. One is named only if it's favoured at the end of every dose (in unlimited growth, of the precursor's), among the elements and the incomplete set of compounds, nearly all binary, that were calculated. The face also has to hold over one atom a nm² of each of its foreign elements, even if only in whole ligands, so a solid may be favoured within a window too. Of several, the one that gains most for each of its atoms is named, though another may be more stable. All four functionals put every checked deposition from a halide, a carbonyl or RuO4 too far uphill, by about half of its enthalpy's mean size, so a lack of growth, or etching, may be false even where they agree.", "doubt": "The precursor's carbon has no sink in the model's main runs, so any that stays shuts the face, and limits the growth by assumption. A lack of deposition by the precursor alone, or a window's upper end, is therefore no sign that it's stable. In the other limit, if its carbon can also become graphite with no barrier, which may be too easy, the precursor alone still stops up to 650 °C in rev-vdW-DF2. Other residues, or fragments that don't reach bare C, can still shut the face, so that is no sign of stability either.", "rev-vdW-DF2": {"outcomes": {"50 to 100 °C": "no growth of Ti5Si3, with solid TiH2 favoured", "125 °C": "no growth of Ti5Si3", "150 to 450 °C": "no growth of Ti5Si3, with solid SiO2 favoured", "475 to 650 °C": "no growth of Ti5Si3, with solid SiC favoured"}, "°C": [100, 150, 200, 250, 300, 350, 400], "Ti in a cycle": [0, 0, 0, 0, 0, 0, 0], "Si in a cycle": [0, 0, 0, 0, 0, 0, 0], "Ti from the precursor alone, with no sink for its carbon": [0, 0, 0, 0, 0, 0, 0], "Ti from the precursor alone, if its residues can form solids, and its carbon graphite, with no barrier": [0, 0, 0.013, 0, 0.016, 0.025, 0.014], "still_changing_in_the_last_cycle": "125 °C", "C left in broken ligands by its first dose": [6.3, 4.7, 4.3, 1.5, 1.4, 1.4, 1.4], "at_400_°C_where_the_cycles_give_no_growth": {"left_on_each_nm2": {"Si*": 17, "O*": 5.4, "H*": 2.1, "CHCC*": 0.47}, "most_limiting_step": "The face is still slowly filling with O, of which the doses remove less than they bring."}}, "r²SCAN+rVV10": {"outcomes": {"50 to 100 °C": "no growth of Ti5Si3, with solid TiH2 favoured", "125 °C": "no growth of Ti5Si3, with solid Ti2O3 favoured", "150 to 500 °C": "no growth of Ti5Si3, with solid SiO2 favoured", "525 to 650 °C": "no growth of Ti5Si3, with solid SiC favoured"}, "°C": [100, 150, 200, 250, 300, 350, 400], "Ti in a cycle": [0, 0, 0, 0, 0, 0, 0], "Si in a cycle": [0, 0, 0, 0, 0, 0], "Ti from the precursor alone, with no sink for its carbon": [0, 0, 0, 0, 0, 0, 0], "Ti from the precursor alone, if its residues can form solids, and its carbon graphite, with no barrier": [0, 0, 0, 0.027, 0.0097, 0.022, 0.029], "C left in broken ligands by its first dose": [5.6, 4.7, 4.7, 1.5, 1.4, 1.4], "at_400_°C_where_the_cycles_give_no_growth": {"left_on_each_nm2": {"Si*": 17, "O*": 5.8, "H*": 2.1, "CHCC*": 0.46}, "most_limiting_step": "The face is still slowly filling with O, of which the doses remove less than they bring."}}, "optB88-vdW": {"outcomes": {"50 °C": "no growth of Ti5Si3, with solid TiH2 favoured", "75 °C": "no growth of Ti5Si3, with solid TiO favoured", "100 °C": "no growth of Ti5Si3, with solid Ti2O3 favoured", "125 °C": "no growth of Ti5Si3", "150 to 400 °C": "no growth of Ti5Si3, with solid SiO2 favoured", "425 to 650 °C": "no growth of Ti5Si3, with solid SiC favoured"}, "°C": [100, 150, 200, 250, 300, 350, 400], "Ti in a cycle": [0, 0, 0, 0, 0, 0, 0], "Si in a cycle": [0, 0, 0, 0, 0, 0, 0], "Ti from the precursor alone, with no sink for its carbon": [0, 0, 0, 0, 0, 0, 0], "Ti from the precursor alone, if its residues can form solids, and its carbon graphite, with no barrier": [0, 0, 0.025, 0, 0.023, 0.015, 0.023], "C left in broken ligands by its first dose": [5.5, 4.5, 3.8, 1.3, 1.4, 1.4, 1.3], "at_400_°C_where_the_cycles_give_no_growth": {"left_on_each_nm2": {"Si*": 17, "O*": 5.8, "H*": 2.1, "CHCC*": 0.44}, "most_limiting_step": "The face is still slowly filling with O, of which the doses remove less than they bring."}}, "RPBE": {"outcomes": {"50 to 650 °C": "no growth of Ti5Si3"}, "°C": [100, 150, 200, 250, 300, 350, 400], "Ti in a cycle": [0, 0, 0, 0, 0, 0, 0], "Si in a cycle": [0, 0, 0, 0, 0, 0, 0], "Ti from the precursor alone, with no sink for its carbon": [0, 0, 0, 0, 0, 0, 0], "Ti from the precursor alone, if its residues can form solids, and its carbon graphite, with no barrier": [0, 0, 0, 0, 0, 0, 0], "still_changing_in_the_last_cycle": "250 °C", "C left in broken ligands by its first dose": [0.27, 0, 0, 0, 0, 0, 0], "at_400_°C_where_the_cycles_give_no_growth": {"left_on_each_nm2": {"Si*": 17, "H*": 2.1, "O*": 0.31}}}, "rev-vdW-DF2, if every adsorbate crowds every other": {"50 °C": "no growth of Ti5Si3, with solid TiH2 favoured", "75 to 100 °C": "no growth of Ti5Si3, with solid TiO favoured", "125 °C": "no growth of Ti5Si3", "150 to 650 °C": "no growth of Ti5Si3, with solid SiO2 favoured"}}, "one_simulated_cycle": {"about": "Cycle 100 of rev-vdW-DF2's simulation at 400 °C, on each nm². Only the largest amounts are given.", "doses": [{"dose": "Ti(CH3CH(CH3)O)4", "gases_given_off_less_taken_up": {}, "left_after_its_purge": {"Si*": 17, "O*": 5.4, "H*": 2.1, "CHCC*": 0.47}, "change_in_solids": {}}, {"dose": "Si3H8", "gases_given_off_less_taken_up": {}, "left_after_its_purge": {"Si*": 17, "O*": 5.4, "H*": 2.1, "CHCC*": 0.47}, "change_in_solids": {}}]}, "simulated_window_up_to_400_°C": {"rev-vdW-DF2": "none", "r²SCAN+rVV10": "none", "optB88-vdW": "none", "RPBE": "none", "agreement": "No functional has one.", "rev-vdW-DF2, if every adsorbate crowds every other": "none", "rev-vdW-DF2, if the steps whose tops weren't found have no barrier": "none"}}